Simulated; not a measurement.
{"formula": "Rh3S4", "space_group": "C2/m", "property": "electric field gradients and quadrupole couplings", "method": {"name": "r²SCAN", "program": "dft", "known_error": "In our tests on 74 crystals, 83 quadrupole couplings of various elements lay typically 10% from the measured ones, and within 25% four times in five, though small ones can be far off."}, "notes": ["The gradients are for atoms at rest. Vzz is the tensor's principal value of largest size. A coupling is the size of eQVzz/h, for the isotope's tabulated quadrupole moment Q (Stone, IAEA, INDC(NDS)-0833, 2021). A site's number counts its element's sites in the structure's order."], "caution": "Some of these results are doubtful; see the notes after them.", "structure": {"cell": {"a": 10.415, "b": 10.812, "c": 6.264, "beta": 107.86}, "sites": [["Rh", "2a", 0, 0, 0], ["Rh", "4h", 0, 0.1604, 0.5], ["Rh", "4i", 0.3504, 0, 0.5535], ["Rh", "8j", 0.1372, 0.3539, 0.0498], ["S", "4i", 0.1181, 0, 0.3888], ["S", "4i", 0.4158, 0, 0.2266], ["S", "8j", 0.126, 0.1583, 0.886], ["S", "8j", 0.1498, 0.2907, 0.3997]], "relaxed_in": "r²SCAN", "starting_structure": "a calculated one from the Materials Project"}, "values": {"sites": {"Rh1": {"Vzz_1e21_V_per_m2": 4.79, "asymmetry": 0.44}, "Rh2": {"Vzz_1e21_V_per_m2": 5.8, "asymmetry": 0.55}, "Rh3": {"Vzz_1e21_V_per_m2": 4.49, "asymmetry": 0.6}, "Rh4": {"Vzz_1e21_V_per_m2": 2.96, "asymmetry": 0.47}, "S1": {"Vzz_1e21_V_per_m2": 2.95, "asymmetry": 0.06, "Vzz_axis": "at 16° to its shortest bond (to Rh)", "isotope": "33S", "quadrupole_coupling_size_MHz": 4.95, "highest_NQR_line_MHz": 2.48}, "S2": {"Vzz_1e21_V_per_m2": -3.65, "asymmetry": 0.34, "Vzz_axis": "along b", "isotope": "33S", "quadrupole_coupling_size_MHz": 6.13, "highest_NQR_line_MHz": 3.12}, "S3": {"Vzz_1e21_V_per_m2": 2.89, "asymmetry": 0.28, "Vzz_axis": "at 47° to its shortest bond (to Rh)", "isotope": "33S", "quadrupole_coupling_size_MHz": 4.85, "highest_NQR_line_MHz": 2.46}, "S4": {"Vzz_1e21_V_per_m2": 15.2, "asymmetry": 0.28, "Vzz_axis": "towards a neighbouring S", "isotope": "33S", "quadrupole_coupling_size_MHz": 25.5, "highest_NQR_line_MHz": 12.9}}}, "ground_state": {"method": "r²SCAN", "program": "dft", "energy_above_hull_meV_per_atom": 0, "magnetic_order": "none"}, "notes_on_the_results": {"notes": ["By Löwdin's projections, S1's p orbital along the axis of Vzz holds 1.42 electrons, and the two across it 1.49 each on average; S2's p orbital along the axis of Vzz holds 1.50 electrons, and the two across it 1.45 each on average; S4's p orbital along the axis of Vzz holds 1.17 electrons, and the two across it 1.53 each on average. These counts move charge from anions to cations, so they compare only between sites with like neighbours, and to about 0.03 electron. In our tests such counts followed large changes of a gradient, but not always those of about 10%.", "At Rh1, Rh2, Rh3 and Rh4, a coarser mesh of k-points may change the gradient by up to a quarter, or by 0.04 × 10²¹ V/m² where it is small.", "The remaining notes are on the crystal's structure and ground state.", "Learned potentials relaxed some other structures of this formula and put them higher, and DFT didn't calculate them, so one may still be lower."]}, "run_times": {"this_property": ["r²SCAN single point with electric field gradients, 2 runs (21 atoms): 21 s (288 k-points) and 35 s (600 k-points) on 16 vCPUs (AMD EPYC).", "r²SCAN single point (21 atoms, 288 k-points): 28 s on 16 vCPUs (AMD EPYC).", "Together these used 22 vCPU-minutes."]}}